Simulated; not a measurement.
{"formula": "AgHg3SbO6", "space_group": "R-3c", "property": "band gap", "method": {"name": "HSE06, without phonons or spin–orbit coupling, but for the values that name the coupling", "program": "dft", "known_error": "In our tests on 80 compounds of Cu or Ag, HSE06 missed the measured gap by 0.35 eV on average, and was usually too narrow."}, "notes": ["The change that spin–orbit coupling makes to the gap is from HSE06 made self-consistent with it."], "values": {"band_gap_eV": 2.14, "gap_type": "direct", "valence_top_at": "Γ", "conduction_bottom_at": "Γ", "least_direct_gap_eV": 2.14, "band_gap_with_spin_orbit_eV": 2.14, "least_direct_gap_with_spin_orbit_eV": 2.14}, "structure": {"cell": {"a": 9.655, "c": 12.609}, "sites": [["Ag", "6a", 0, 0, 0.25], ["Hg", "18e", 0.3427, 0, 0.25], ["Sb", "6b", 0, 0, 0], ["O", "36f", 0.0914, 0.193, 0.4062]], "relaxed_in": "r²SCAN", "starting_structure": "a measured one from the Crystallography Open Database"}, "ground_state": {"method": "r²SCAN", "program": "dft", "energy_above_hull_meV_per_atom": 16, "band_gap_eV": 1.18, "band_gap_with_spin_orbit_eV": 1.19, "magnetic_order": "none"}, "run_times": {"this_property": ["HSE06 single point with band energies (22 atoms, 54 k-points, bands at 2 k-points): 62 s on 16 vCPUs (AMD EPYC).", "HSE06 single point (22 atoms, 3×3×3 k-mesh): 19 s on 16 vCPUs (AMD EPYC).", "HSE06+SOC single point (22 atoms, 3×3×3 k-mesh): 1.7 min on 32 vCPUs (AMD EPYC).", "Together these used 76 vCPU-minutes."]}}